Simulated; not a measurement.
{"formula": "BaSr4Zn2", "space_group": "Cmmm", "property": "electric field gradients and quadrupole couplings", "method": {"name": "r²SCAN", "program": "dft", "known_error": "In our tests on 74 crystals, 83 quadrupole couplings of various elements lay typically 10% from the measured ones, and within 25% four times in five, though small ones can be far off."}, "caution": "Some of these results are doubtful; see the notes after them.", "structure": {"cell": {"a": 5.642, "b": 18.564, "c": 5.648}, "sites": [["Ba", "2a", 0, 0, 0], ["Sr", "4i", 0, 0.3376, 0], ["Sr", "4j", 0, 0.1606, 0.5], ["Zn", "4j", 0, 0.4356, 0.5]], "relaxed_in": "r²SCAN", "starting_structure": "a calculated one from the Alexandria database"}, "values": {"sites": null}, "ground_state": {"method": "r²SCAN", "program": "dft", "energy_above_hull_meV_per_atom": 101, "magnetic_order": "none"}, "notes_on_the_results": {"notes": ["The gradients are for atoms at rest. Vzz is the tensor's principal value of largest size, in 10²¹ V/m², and η its asymmetry. C_Q is the size of eQVzz/h, for ⁶⁷Zn, which has spin 5/2 and Q = +122 mb (Stone, IAEA, INDC(NDS)-0833, 2021). A site's number counts its element's sites in the structure's order. None is given as a value, since a gradient at Zn didn't settle.", "The gradient at Zn didn't settle, since its Vzz of about −0.14 changes by 0.05 on a coarser mesh of k-points.", "Vzz at other sites: Ba +7.27, Sr1 −2.55, Sr2 −3.08.", "At another element's site that isn't called unsure, a coarser mesh of k-points may change the gradient by up to a quarter, or by 0.04 × 10²¹ V/m² where it is small."]}, "run_times": {"this_property": ["r²SCAN single point with electric field gradients, 2 runs (7 atoms): 17 s (1,350 k-points) and 22 s (672 k-points) on 16 vCPUs."]}}